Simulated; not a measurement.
{"formula": "NaNi3O6", "space_group": "C2/m", "property": "orbital make-up of the electronic states", "method": {"name": "r²SCAN+U (U = 2.4 eV on Ni), with Löwdin's projections of the states", "program": "our DFT code", "known_error": "In our tests on eleven compounds of Cr to Ni, VASP's U, which acts on other orbitals than our DFT code's, gave the d states 1 to 9 points more of the valence edge, in one made the lowest empty state another band's, and moved the d states' centre up by up to 0.4 eV and the anion's p down by up to 0.6 in the five where those were compared, while another choice of orbitals often changes a share by 10 to 60% of itself."}, "notes": ["Our DFT code projects the states on free atoms' orbitals, made orthogonal by Löwdin's method, and our own script averages over energy, so counts and shares are approximate.", "A shell's centre is the mean energy of the middle 80% of its filled states, over all its element's atoms, and its marks are the means around their 10% and 90% points. Its count includes its share of the bonds, so a formally empty shell has one too.", "What a shell has below the lowest energy that is counted, as in the 2s bands of N, O and F, is left out, so its count can be short.", "Energies are from the valence-band top, and states are counted down to −12 eV. A shell may have gaps between its marks, so its centre is a mean and needn't be a level. Weight in a distant band can pull a mark far out, and the centre too.", "The U lowers the filled states of the shell that it acts on and raises the empty ones, so these figures depend on its size.", "The shares of the highest filled and the lowest empty state are means over any states that are degenerate with them. Those within 0.3 eV can differ, since a flatter band nearby can outweigh that state.", "The rest of the states lies in shells that aren't named, such as most elements' outer s, or in no orbital, as between the atoms. Most metals' empty p shells aren't projected on, so their neighbours' counts and shares take in part of that weight.", "The remaining notes are on the crystal's structure and ground state.", "In our tests on oxides, the gap in r²SCAN with a U missed measured ones by 0.5 eV on average, and was about as often too wide as too narrow.", "r²SCAN+U can choose the wrong magnetic order, or give one to a crystal that really has none."], "caution": "The crystal's structure or ground state is in some doubt; see the notes after the results.", "structure": {"cell": {"a": 4.914, "b": 8.298, "c": 5.901, "beta": 107.41}, "sites": [["Na", "2a", 0, 0, 0], ["Ni", "2d", 0, 0.5, 0.5], ["Ni", "4h", 0, 0.1661, 0.5], ["O", "4i", 0.2034, 0, 0.6803], ["O", "8j", 0.2326, 0.3334, 0.6691]], "relaxed_in": "r²SCAN+U (U = 2.4 eV on Ni)", "starting_structure": "a calculated one, made by putting other elements into a structure from the Materials Project or the Crystallography Open Database and relaxing it with the learned potential PET-OMat"}, "values": {"filled_shells": {"Ni 3d": {"electrons_per_atom": 8.0, "centre_eV": -3.94, "lower_mark_eV": -6.3, "upper_mark_eV": -1.7}, "O 2p": {"electrons_per_atom": 4.9, "centre_eV": -3.48, "lower_mark_eV": -6.2, "upper_mark_eV": -1.3}}, "shares_within_0.3_eV_of_the_valence_band_top_percent": {"O 2p": 68, "Ni 3d": 30, "the rest": 2}, "shares_within_0.3_eV_of_the_conduction_band_bottom_percent": {"Ni 3d": 49, "O 2p": 46, "the rest": 5}, "shares_of_the_highest_filled_state_percent": {"O 2p": 68, "Ni 3d": 30, "the rest": 2}, "shares_of_the_lowest_empty_state_percent": {"Ni 3d": 51, "O 2p": 43, "the rest": 6}, "other_spins_edge_below_the_valence_band_top_eV": 0.87, "other_spins_edge_above_the_conduction_band_bottom_eV": 0.28, "top_and_bottom_have_opposite_spins": false}, "ground_state": {"method": "r²SCAN+U", "program": "our DFT code", "energy_above_hull_meV_per_atom": 21, "magnetic_order": "ferromagnetic", "kind_of_order_is_decided_in_this_method": false}, "notes_on_the_results": {"notes": ["The remaining notes are on the crystal's structure and ground state.", "The magnetic order is undecided, since the lowest states are too close to rank with confidence.", "The gap depends on the order: in r²SCAN+U and on the same k-points, another state, with opposed spins and no net moment, has a gap that is 0.09 eV wider.", "The electrons with a U may settle in several states, and this is the lowest that a search found in this cell."]}, "run_times": {"this_property": ["Our DFT code, r²SCAN+U single point with density of states (10 atoms, 245 k-points, 1,960-point k-mesh for the density of states, spin-polarised): 86 s on 16 vCPUs (Intel Xeon)."]}}